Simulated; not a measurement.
{"formula": "Rb2Ti(IO3)6", "space_group": "R-3", "property": "spin–orbit splittings at the band edges", "method": {"name": "r²SCAN with spin–orbit coupling", "program": "dft", "known_error": "In our tests on 11 semiconductors with no atom heavier than tellurium, r²SCAN's split-off energies were typically 5% under the measured ones (in Carrier and Wei, arXiv:cond-mat/0403409), while its gaps are usually too narrow, and its spin splittings have had only one test against measurement (Sakano et al., arXiv:1205.3005)."}, "notes": ["The bands, and so the gap, were made self-consistent with spin–orbit coupling, with no atom moved.", "The crystal has an inversion, which with time reversal keeps every level twofold, so no band's spins are split.", "Coordinates of k are in the reciprocal axes of the conventional cell.", "The remaining notes are on the crystal's structure and ground state.", "In a wide-gap oxide of Ti, V, Nb, Ta, Mo or W, the gap in r²SCAN is typically 0 to 15% below the measured edge of absorption, by our tests."], "caution": "Some of these results are doubtful; see the notes after them.", "values": {"r²SCAN_gap_without_the_coupling_eV": 3.02, "r²SCAN_gap_with_the_coupling_eV": 3.01, "valence_top_at": "Γ", "conduction_bottom_at": "zone-boundary point k = (0.5, 0.5, 0)", "valence_spin_splitting_meV": 0, "valence_spin_splitting_coefficient_α_eV_Å": 0, "conduction_spin_splitting_meV": 0, "conduction_spin_splitting_coefficient_α_eV_Å": 0}, "structure": {"cell": {"a": 11.476, "c": 11.471}, "sites": [["Rb", "6c", 0, 0, 0.3316], ["Ti", "3a", 0, 0, 0], ["I", "18f", 0.0194, 0.4035, 0.7761], ["O", "18f", 0.0443, 0.5736, 0.3612], ["O", "18f", 0.0569, 0.1542, 0.1037], ["O", "18f", 0.0634, 0.5408, 0.1235]], "relaxed_in": "r²SCAN", "starting_structure": "a measured one from the Crystallography Open Database"}, "ground_state": {"method": "r²SCAN", "program": "dft", "energy_above_hull_meV_per_atom": 0, "magnetic_order": "none"}, "notes_on_the_results": {"notes": ["Without the coupling, the conduction edge at the zone-boundary point k = (0.5, 0.5, 0) has three levels within 285 meV. With it, the second pair of levels there lies 168 meV higher than the first, and the third 300 meV higher. The closest fit to one threefold level has a split-off energy of 86 meV. That doesn't count as a value, since unrelated levels can fit an energy so far under their spread by chance.", "Without the coupling, the valence edge isn't a threefold level that lies clear of the other bands, so it gets no split-off energy."]}, "run_times": {"this_property": ["r²SCAN+SOC single point with band energies (27 atoms, 3×3×3 k-mesh, with a search for the band edges over many further k-points): 17 s on 16 vCPUs (AMD EPYC)."]}}